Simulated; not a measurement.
{"formula": "Na2MnNp2S6", "space_group": "C2/m", "property": "band gap", "method": {"name": "HSE06, without phonons or spin–orbit coupling", "program": "dft", "known_error": "We have no test on such magnets, and in our tests on four magnetic dioxides of actinides HSE06 missed the measured gap by 0.3 eV on average."}, "notes": ["Whether the gap is direct is judged in the zone of the magnetic cell, which is twice as large as the crystal's primitive cell and folds its bands.", "Spin–orbit coupling, which is left out, splits a partly filled f shell, and may change this gap markedly.", "The remaining notes are on the crystal's structure and ground state.", "A partly filled 5f shell has several states in r²SCAN, and a calculation can end in one that is up to 0.1 eV per atom above the lowest, with another gap and another ranking of the magnetic orders.", "The ground state's moments on neptunium are the spins alone, without the orbital moments that spin–orbit coupling brings. The real moments on neptunium, and their order, may be quite different, or they may vanish.", "r²SCAN puts the filled 5f levels of neptunium too high and the empty ones too low, so the real gap may be much wider than r²SCAN's.", "r²SCAN can choose the wrong magnetic order, or give one to a crystal that really has none."], "structure": {"cell": {"a": 6.758, "b": 11.804, "c": 7.004, "beta": 108.09}, "sites": [["Na", "4g", 0, 0.1639, 0], ["Mn", "2c", 0, 0, 0.5], ["Np", "4h", 0, 0.335, 0.5], ["S", "4i", 0.2467, 0, 0.2857], ["S", "8j", 0.2361, 0.169, 0.7203]], "relaxed_in": "r²SCAN", "starting_structure": "a calculated one from the Alexandria database"}, "values": {"band_gap_eV": 2.06, "gap_type": "indirect, but nearly direct", "least_direct_gap_eV": 2.08, "band_gap_with_spin_orbit_eV": null}, "ground_state": {"method": "r²SCAN", "program": "dft", "energy_above_hull_meV_per_atom": 41, "band_gap_eV": 0.9, "band_gap_with_spin_orbit_eV": 0.84, "magnetic_order": "antiferromagnetic"}, "notes_on_the_results": {"notes": ["HSE06 with spin–orbit coupling isn't set up here for magnets. The change that the coupling makes in r²SCAN would leave a gap of 1.99 eV, but what it does to this partly filled shell there needn't hold in HSE06."]}, "run_times": {"this_property": ["HSE06 single point with band energies, 2 runs (22 atoms, 18 k-points, bands at 7 k-points, spin-polarised): 11 to 18 min each on 32 vCPUs (Intel Xeon).", "PBEsol+U single point, 2 runs (22 atoms, 6 k-points, spin-polarised): 10 s to 4.9 min each on 4 vCPUs.", "PBEsol+U search for the lowest filling of the orbitals (22 atoms, 6 k-points, spin-polarised, light settings): 1.7 min on 4 vCPUs (AMD EPYC).", "Together these used 16 vCPU-hours."]}}